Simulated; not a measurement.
{"formula": "Zr3CuZn8", "space_group": "R3m", "property": "relaxed structure and formation energy", "method": {"name": "r²SCAN", "program": "dft", "known_error": "On alloys and other crystals with few anions or none in our tests, it missed measured formation enthalpies by 0.05 eV per atom and volumes by 1.5% on average. Its competing phases and elements may have used any of our builds. Put on one zero, their energies agreed within 0.13 meV per atom in nine of ten, but about one magnetic run in fifty ended in another state."}, "notes": ["A learned potential took the relaxation's first steps, and DFT finished it. No distortion of lower symmetry was looked for, except any that an order of spins or orbitals brings, so the crystal may be unstable against one.", "The hull is built from a list of measured and predicted phases of these elements, in the same method. Most of those were relaxed by a learned potential and then loosely by DFT, which in a few left the potential's cell as it was.", "In our tests the cohesive energies of 22 transition metals missed by 0.4 eV per atom on average, and a compound carries its elements' errors in proportion.", "The states at the Fermi level are averaged over about 0.1 eV.", "A label such as Zr1 counts that element's sites, in the structure's order.", "The formation energy is relative to ω-Zr (lower in r²SCAN than its usual form), fcc Cu and hcp Zn.", "Our list of phases has no other structure of this formula, so none was compared.", "r²SCAN can give a metal moments that are too large, or that the real one lacks, and can choose the wrong order."], "structure": {"cell": {"a": 5.112, "c": 25.169}, "sites": [["Zr", "3a", 0, 0, 0], ["Zr", "3a", 0, 0, 0.1276], ["Zr", "3a", 0, 0, 0.5061], ["Cu", "3a", 0, 0, 0.6294], ["Zn", "3a", 0, 0, 0.3152], ["Zn", "3a", 0, 0, 0.8149], ["Zn", "9b", 0.1662, 0.8338, 0.3976], ["Zn", "9b", 0.1662, 0.8338, 0.8989]], "relaxed_in": "r²SCAN", "before_relaxation": {"source": "a calculated one from the Alexandria database", "space_group": "R3m", "cell": {"a": 5.178, "c": 25.315}, "sites": [["Zr", "3a", 0, 0, 0], ["Zr", "3a", 0, 0, 0.1265], ["Zr", "3a", 0, 0, 0.5065], ["Cu", "3a", 0, 0, 0.628], ["Zn", "3a", 0, 0, 0.315], ["Zn", "3a", 0, 0, 0.8144], ["Zn", "9b", 0.1659, 0.8341, 0.3979], ["Zn", "9b", 0.1662, 0.8338, 0.8981]]}}, "values": {"formation_energy_eV_per_atom": -0.233, "energy_above_hull_meV_per_atom": 84, "cohesive_energy_eV_per_atom": 2.96, "band_gap_eV": 0.0, "states_at_fermi_level_per_eV_per_atom": 0.36, "unenhanced_sommerfeld_coefficient_mJ_per_K2_per_mol_of_atoms": 0.86, "density_g_per_cm3": 7.52, "volume_Å3_per_atom": 15.82, "magnetic_order": "ferromagnetic", "kind_of_order_is_decided_in_this_method": true, "net_moment_μB_per_formula_unit": 1.88, "dimensions_of_bonding": 3, "is_polar": true, "nearest_neighbours_Å": {"Zn–Zn": 2.54, "Zr–Zn": 2.94, "Cu–Zn": 2.95}, "neighbours": {"Zr1": "12 Zn (3 at 2.94, 3 at 2.99 and 6 at 3.02 Å), 3 Cu at 3.10 Å and 1 Zr at 3.21 Å", "Zr2": "12 Zn (3 at 3.00, 6 at 3.01 and 3 at 3.02 Å) and 4 Zr (3 at 3.16 and 1 at 3.21 Å)", "Zr3": "12 Zn (6 at 2.96, 3 at 3.02 and 3 at 3.10 Å), 1 Cu at 3.10 Å and 3 Zr at 3.16 Å", "Cu": "12 Zn (3 at 2.95, 3 at 2.99 and 6 at 3.02 Å) and 4 Zr at 3.10 Å", "Zn1": "6 Zn (3 at 2.54 and 3 at 2.56 Å), 3 Zr at 2.99 Å and 3 Cu at 2.99 Å [icosahedron]", "Zn2": "6 Zn at 2.58 Å and 6 Zr (3 at 3.00 and 3 at 3.02 Å) [icosahedron]", "Zn3": "6 Zn at 2.54 to 2.58 Å, 1 Cu at 2.95 Å and 5 Zr (2 at 3.01, 2 at 3.02 and 1 at 3.10 Å) [icosahedron]", "Zn4": "6 Zn (2 at 2.55, 3 at 2.56 and 1 at 2.58 Å), 4 Zr (1 at 2.94, 2 at 2.96 and 1 at 3.02 Å) and 2 Cu at 3.02 Å [icosahedron]"}, "lowest_mixture_of_other_formulas": [{"formula": "ZrZn3", "space_group": "P6_3/mmc", "share_of_atoms": 0.476, "formation_energy_eV_per_atom": -0.322, "structure_is_from": "the Materials Project"}, {"formula": "Zr6Cu7Zn16", "space_group": "Fm-3m", "share_of_atoms": 0.345, "formation_energy_eV_per_atom": -0.281, "structure_is_from": "the Materials Project"}, {"formula": "ZrZn2", "space_group": "Fd-3m", "share_of_atoms": 0.179, "formation_energy_eV_per_atom": -0.374, "structure_is_from": "the Materials Project"}], "energy_above_that_mixture_meV_per_atom": 84}, "run_times": {"relaxation_and_ground_state": ["The learned potential PET-MAD, first guess at the structure, which DFT may not use (12 atoms): 10 s on 4 vCPUs (AMD EPYC).", "r²SCAN single point, 5 runs (12 atoms): from 17 s (196 k-points, light settings) to 49 s (196 k-points, spin-polarised, light settings) on 4 vCPUs (Intel Xeon), summing to 2.8 min.", "r²SCAN single point, 10 runs (spin-polarised): from 13 s (24 atoms, 98 k-points, light settings) to 2.9 min (48 atoms, 64 k-points, light settings) on 16 vCPUs, summing to 10 min.", "r²SCAN relaxation (12 atoms, 242 k-points, spin-polarised, 5 steps): 16 s on 16 vCPUs (AMD EPYC).", "r²SCAN single point with band energies (12 atoms, 512 k-points, bands at 150 k-points, spin-polarised): 36 s on 16 vCPUs (AMD EPYC).", "Together these used 3.1 vCPU-hours."]}}